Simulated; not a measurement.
{"formula": "KPbAs", "space_group": "P6_3mc", "property": "spin–orbit splittings at the band edges", "method": {"name": "r²SCAN with spin–orbit coupling", "program": "dft", "known_error": "In our tests on 11 semiconductors with no atom heavier than tellurium, r²SCAN's split-off energies were typically 5% under the measured ones (in Carrier and Wei, arXiv:cond-mat/0403409), while its gaps are usually too narrow, and its spin splittings have had only one test against measurement (Sakano et al., arXiv:1205.3005)."}, "notes": ["The bands, and so the gap, were made self-consistent with spin–orbit coupling, with no atom moved.", "Coordinates of k are in the reciprocal axes of the conventional cell.", "The remaining notes are on the crystal's structure and ground state.", "The ground state's two gaps alone don't show whether spin–orbit coupling has inverted the bands.", "Without spin–orbit coupling, the gap in r²SCAN+rVV10 of a compound of Pb, Bi or Po can be far wider than the real one, as it is in PbTe and Bi₂Te₃.", "With spin–orbit coupling a gap in r²SCAN+rVV10 is usually too narrow, unless the bands are inverted, so it needn't be nearer the real one than the gap without."], "caution": "Some of these results are doubtful; see the notes after them.", "values": {"r²SCAN_gap_without_the_coupling_eV": 0.58, "r²SCAN_gap_with_the_coupling_eV": 0.36, "valence_top_at": "near k = (0.04, 0.04, 0)", "conduction_bottom_at": "near k = (0.03, 0.01, 0)", "valence_spin_splitting_meV": 130, "conduction_spin_splitting_meV": 280, "conduction_spin_splitting_coefficient_α_eV_Å": 2.3}, "structure": {"cell": {"a": 4.272, "c": 12.326}, "sites": [["K", "2b", "1/3", "2/3", 0], ["Pb", "2a", 0, 0, 0.2204], ["As", "2b", "1/3", "2/3", 0.3306]], "relaxed_in": "r²SCAN+rVV10", "starting_structure": "a calculated one from the Alexandria database"}, "ground_state": {"method": "r²SCAN+rVV10", "program": "dft", "energy_above_hull_meV_per_atom": 0, "magnetic_order": "none"}, "notes_on_the_results": {"notes": ["In so narrow a gap the coupling may have inverted the bands, which this calculation doesn't check.", "Without the coupling, neither edge is a threefold level that lies clear of the other bands, so no split-off energy is given.", "Spins at the valence edge: the band's two branches lie 134 meV apart. The edge lies 0.123 Å⁻¹ from Γ, where time reversal makes them meet, and 369 meV higher than the band there. That is more than the splitting, so the edge has been moved by something else, and no linear coefficient describes it. Close to Γ the band's branches part by 2αk, with α of 0.66 eV Å across [0 0 1] and next to nothing along it, which doesn't count as the edge's.", "Spins at the conduction edge: the band's two branches lie 276 meV apart. The edge lies 0.062 Å⁻¹ from Γ, where time reversal makes them meet, and 84 meV lower than the band there. Near Γ they part by 2αk, with a linear coefficient α of 2.31 eV Å across [0 0 1] and next to nothing along it. The spins circle round the point at right angles to k, in Rashba's pattern. Their component along any one axis makes up at most 50% of their squared length, with each direction of k weighted by its splitting squared. Rashba's pattern makes up 100% of the spins' squared length, with the same weights."]}, "run_times": {"this_property": ["r²SCAN single point, 2 runs (6 atoms): 11 s (54 k-points) and 13 s (243 k-points) on 4 vCPUs (Intel Xeon).", "r²SCAN single point with band energies, 5 runs (6 atoms, 192 k-points): from 12 s (bands at 14 k-points) to 25 s (bands at 88 k-points) on 4 vCPUs (Intel Xeon), summing to 87 s.", "r²SCAN+SOC single point with band energies (6 atoms, 147 k-points, with a search for the band edges over many further k-points): 41 s on 16 vCPUs (Intel Xeon).", "Together these used 18 vCPU-minutes."]}}